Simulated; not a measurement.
{"formula": "CoB", "space_group": "Pnma", "property": "relaxed structure and ground state", "method": {"name": "r²SCAN0", "program": "dft", "in_general": "The crystal is relaxed with density functional theory in a plane-wave PAW code, using r²SCAN0, a hybrid of r²SCAN with a quarter of exact exchange, with spin. DFT starts from a learned potential's guess (PET-MAD or PET-OMat) where that lies near the starting structure, and from the starting structure too where the guess goes far. A few collinear magnetic orders are tried wherever a moment survives, and the relaxation keeps the starting symmetry unless such an order lowers it. All this is at 0 K, for perfectly ordered crystals, without zero-point energy, spin–orbit coupling, a Hubbard U or long-range dispersion forces. Here r²SCAN relaxes each crystal first and searches its magnetic orders. r²SCAN0 then relaxes it again on a coarser k-mesh, and its energy is corrected to the usual mesh by the change that r²SCAN shows between the two. In HSE06, where we tested it, that leaves an error of about 2 meV per atom in an insulator, and up to 20 in a metal. Where both functionals give a crystal no moments and a gap of over 0.15 eV, and r²SCAN shows that the coarser mesh displaces its structure, that is corrected in the same way.", "caveats": ["The hcp Co that was compared keeps the crystal's symmetry. In our tests in HSE06, a state of its d orbitals with lower symmetry lay up to 0.11 eV per atom below that, though still above fcc Co."]}, "notes": ["r²SCAN0 began from r²SCAN's result, and ran on a coarser k-mesh. Its energy is corrected to the usual mesh by the change that r²SCAN shows between the two, which in a metal leaves it uncertain by 5 to 20 meV per atom.", "The hcp Co that was compared keeps the crystal's symmetry. In our tests in HSE06, a state of its d orbitals with lower symmetry lay up to 0.11 eV per atom below that, though still above fcc Co."], "caution": "Some of these results are doubtful; see the notes after them.", "values": {"volume_Å3_per_atom": 7.72, "density_g_per_cm3": 7.5, "formation_energy_eV_per_atom": 0.084, "band_gap_eV": 0.0, "magnetic_order": "ferromagnetic", "net_spin_moment_μB_per_formula_unit": 1.1, "largest_atomic_spin_moment_μB": 1.29}, "structure": {"cell": {"a": 5.123, "b": 3.091, "c": 3.899}, "sites": [["Co", "4c", 0.181, 0.25, 0.1174], ["B", "4c", 0.0386, 0.25, 0.6164]], "relaxed_in": "r²SCAN0", "starting_structure": "a measured one from the Crystallography Open Database", "before_relaxation": {"space_group": "Pnma", "cell": {"a": 5.243, "b": 3.037, "c": 3.948}, "sites": [["Co", "4c", 0.18, 0.25, 0.125], ["B", "4c", 0.037, 0.25, 0.64]]}}, "measured": ["Measured at an unlisted temperature: a = 5.243 Å, b = 3.037 Å and c = 3.948 Å (Wyckoff, Crystal Structures, volume 1, 1963; COD 9008945). The relaxed volume is 1.8% smaller. In the measured cell, the relaxed fractional coordinates put every atom within 0.10 Å of its measured place. One B atom's 2 nearest B in the measured crystal lie at a mean of 1.92 Å, and in the relaxed one the same atoms lie at a mean of 1.84 Å. Either the calculation or the measurement may be at fault, since published coordinates are often much less sure than the cell."], "notes_on_the_results": {"notes": ["Relaxed CoB: space group Pnma, 8 atoms in the primitive cell, 7.72 Å³ per atom, 7.50 g/cm³", "Neighbours: Co has 7 B at 2.05 to 2.17 Å and 8 Co (2 at 2.58, 4 at 2.59 and 2 at 2.76 Å). B has 2 B at 1.84 Å (115° apart) and 7 Co at 2.05 to 2.17 Å.", "Formation energy: 0.084 eV per atom, from hcp Co (space group P6_3/mmc, antiferromagnetic in the lowest state that our search found in r²SCAN0, unlike the real metal) and α-rhombohedral B (space group R-3m).", "Magnetism: ferromagnetic, with a net moment of 1.10 μB per formula unit (μ₀M = 0.828 T). The moments within atomic spheres, whose radii are about 0.4 of each atom's shortest bond and so grow with it, are Co 1.29, B −0.07 μB. r²SCAN gives smaller moments or none. These came from a start with parallel high spins in r²SCAN0, which ended 21 meV per atom below its run from r²SCAN's state, before any atom moved. Opposed spins of that size weren't tried, so they may lie lower.", "The d or f electrons can settle in several states. Started with a U on them, they end 15 meV per atom lower than from the usual start, before r²SCAN0 moves any atom, and that state is given. The U itself isn't in the result. In a metal so small a difference may come from the coarse k-mesh, so the other state may be the lower. In a magnetic alloy or element, r²SCAN0 has several states of the d orbitals, and one of lower symmetry may lie below this one. In our tests in HSE06 one did in four of eight such metals, by 0.04 to 0.21 eV per atom.", "r²SCAN had relaxed the crystal to 7.55 Å³ per atom.", "Band gap (r²SCAN0): none, so it is a metal."], "on_the_method": {"caveats": ["The U itself isn't in the result. In a metal so small a difference may come from the coarse k-mesh, so the other state may be the lower. In a magnetic alloy or element, r²SCAN0 has several states of the d orbitals, and one of lower symmetry may lie below this one. In our tests in HSE06 one did in four of eight such metals, by 0.04 to 0.21 eV per atom."]}}, "run_times": {"this_calculation": ["r²SCAN single point, 13 runs (8 atoms): from 5 s (250 k-points) to 17 s (504 k-points, spin-polarised, light settings) on 4 vCPUs (AMD EPYC), summing to 2.2 min.", "r²SCAN single point, 4 runs (spin-polarised): from 7 s (16 atoms, 288 k-points, light settings) to 18 s (8 atoms, 1,386 k-points) on 16 vCPUs, summing to 49 s.", "r²SCAN relaxation (8 atoms, 600 k-points, 12 steps): 10 s on 16 vCPUs (AMD EPYC).", "r²SCAN0 single point (8 atoms, 250 k-points): 11 s on 16 vCPUs (AMD EPYC).", "r²SCAN0 single point, 2 runs (8 atoms, 250 k-points, spin-polarised): 6.7 to 9.9 min each on 16 vCPUs (Intel Xeon).", "r²SCAN0 relaxation (8 atoms, 250 k-points, spin-polarised, 11 steps): 18 min on 16 vCPUs (AMD EPYC).", "r²SCAN0 relaxation (8 atoms, 250 k-points, 7 steps): 31 s on 16 vCPUs (AMD EPYC).", "Together these used 9.8 vCPU-hours."]}}